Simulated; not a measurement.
{"formula": "C5H7Cl2N5O", "space_group": "Pnma", "property": "Bader charges", "method": {"name": "r²SCAN+rVV10, with Bader's analysis of the density", "program": "our DFT code", "known_error": "In our tests on over 100 crystals, our DFT code's and VASP's mean charges of an element differed by 0.01 e in the median, and by about 0.3 e at most, in perchlorates, where our DFT code's match a calculation with all the electrons."}, "notes": ["Sites are numbered by element in the order of the structure's list, and are given only where an element's atoms differ by 0.05 e or more.", "A Bader charge is not an oxidation state: in a salt it's usually smaller, and in an alloy it also counts how the atoms share the space.", "Our own script averages the atoms' charges, and gives any maximum of the density on a bond between two like atoms of a non-metal or metalloid to those atoms.", "The remaining notes are on the crystal's structure and ground state.", "In a crystal of molecules, the gap in r²SCAN+rVV10 was typically 35 to 45% narrower than by G₀W₀ in our tests."], "values": {"mean_charges_e": {"C": 1.21, "H": 0.49, "O": -1.23, "N": -1.34, "Cl": -0.77}, "charges_of_unlike_sites_e": {"C1": 1.16, "C2": 1.03, "C3": 0.5, "C4": 1.81, "C5": 1.53, "H1": 0.25, "H2": 0.53, "H3": 0.51, "H4": 0.54, "H5": 0.51, "H6": 0.52, "H7": 0.55}, "mean_basin_volumes_Å3": {"C": 6.4, "H": 2.9, "O": 18.2, "N": 14.5, "Cl": 33.5}}, "structure": {"cell": {"a": 13.596, "b": 6.391, "c": 9.8}, "sites": [["C", "4c", 0.0568, 0.25, 0.1903], ["C", "4c", 0.0942, 0.25, 0.408], ["C", "4c", 0.1798, 0.25, 0.3342], ["C", "4c", 0.1806, 0.25, 0.6127], ["C", "4c", 0.2736, 0.25, 0.3982], ["H", "4c", 0.0136, 0.25, 0.098], ["H", "4c", 0.0291, 0.25, 0.6042], ["H", "4c", 0.1183, 0.25, 0.7988], ["H", "4c", 0.205, 0.25, 0.1193], ["H", "4c", 0.2482, 0.25, 0.8], ["H", "4c", 0.3313, 0.25, 0.5929], ["H", "4c", 0.4445, 0.25, 0.1597], ["O", "4c", 0.3542, 0.25, 0.3439], ["N", "4c", 0.0185, 0.25, 0.3174], ["N", "4c", 0.0925, 0.25, 0.5467], ["N", "4c", 0.1537, 0.25, 0.1988], ["N", "4c", 0.1836, 0.25, 0.7464], ["N", "4c", 0.2646, 0.25, 0.5401], ["Cl", "4c", 0.3284, 0.25, -0.0002], ["Cl", "4c", 0.4657, 0.25, 0.677]], "relaxed_in": "r²SCAN+rVV10", "starting_structure": "a measured one from the Crystallography Open Database"}, "ground_state": {"method": "r²SCAN+rVV10", "program": "our DFT code", "energy_above_hull_meV_per_atom": 97, "magnetic_order": "none"}, "run_times": {"this_property": ["Our DFT code, r²SCAN+rVV10 single point with Bader charges (80 atoms, 48 k-points): 43 s on 16 vCPUs (Intel Xeon)."]}}